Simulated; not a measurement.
{"formula": "CdAlNpO6", "space_group": "P-31c", "property": "relaxed structure and formation energy", "method": {"name": "r²SCAN", "program": "dft", "known_error": "On compounds of Pa to Cm in our tests, with or without rVV10, it missed over 50 measured formation enthalpies by 0.07 to 0.08 eV per atom and 147 volumes by 2.2% on average."}, "notes": ["A learned potential took the relaxation's first steps, and DFT finished it. No distortion of lower symmetry was looked for, except any that an order of spins or orbitals brings, so the crystal may be unstable against one.", "The values with spin–orbit coupling rest on a further run, with no atom moved. All the others leave it out. With Pa to Cm we haven't tested the coupling's effect on the formation energy against measurement, and it can differ much between functionals and between programs.", "The hull is built from a list of measured and predicted phases of these elements, in the same method. Most of those were relaxed by a learned potential and then loosely by DFT, which in a few left the potential's cell as it was.", "In our tests the cohesive energies of Th to Cm missed by up to 1 eV per atom.", "The formation energy is relative to hcp Cd, fcc Al, α-Np and O₂ molecules.", "Our list of phases has no other structure of this formula, so none was compared.", "Neptunium has no stable isotope, so this crystal is radioactive.", "Where empty 5f levels set the gap, that in r²SCAN can be far narrower than a hybrid functional's, and we haven't tested it against measurement.", "With spin–orbit coupling a gap in r²SCAN is usually too narrow, so it needn't be nearer the real one than the gap without."], "values": {"formation_energy_eV_per_atom": -2.456, "energy_above_hull_meV_per_atom": 116, "cohesive_energy_eV_per_atom": 5.35, "band_gap_eV": 0.99, "gap_is_direct": false, "least_direct_gap_eV": 1.07, "density_g_per_cm3": 7.02, "volume_Å3_per_atom": 12.41, "magnetic_order": "none", "formation_energy_with_spin_orbit_eV_per_atom": -2.502, "band_gap_with_spin_orbit_eV": 0.84, "least_direct_gap_with_spin_orbit_eV": 0.91, "dimensions_of_bonding": 3, "is_polar": false, "nearest_neighbours_Å": {"Al–O": 1.91, "Np–O": 2.02, "Cd–O": 2.32}, "neighbours": {"Cd": "6 O at 2.32 Å [CdO₆ octahedron]", "Al": "6 O at 1.91 Å [AlO₆ octahedron, angles 83 to 93°]", "Np": "6 O at 2.02 Å [NpO₆ octahedron, angles 77 to 96°]", "O": "1 Al at 1.91 Å, 1 Np at 2.02 Å and 1 Cd at 2.32 Å"}, "shortest_distances_of_other_pairs_Å": {"Al–Np": 3.01, "Cd–Al": 3.83, "Cd–Np": 3.83}, "lowest_mixture_of_other_formulas": [{"formula": "CdNpO4", "space_group": "Cmmm", "share_of_atoms": 0.667, "formation_energy_eV_per_atom": -2.478, "structure_is_by_analogy": true}, {"formula": "Al2O3", "space_group": "R-3c", "share_of_atoms": 0.278, "formation_energy_eV_per_atom": -3.308, "structure_is_from": "the Materials Project"}, {"formula": "O2", "space_group": "C2/m", "share_of_atoms": 0.056, "formation_energy_eV_per_atom": -0.028, "structure_is_from": "the Materials Project"}], "energy_above_that_mixture_meV_per_atom": 116}, "structure": {"cell": {"a": 5.208, "c": 9.512}, "sites": [["Cd", "2b", 0, 0, 0], ["Al", "2c", "1/3", "2/3", 0.25], ["Np", "2d", "2/3", "1/3", 0.25], ["O", "12i", 0.0154, 0.3696, 0.1412]], "relaxed_in": "r²SCAN", "before_relaxation": {"source": "a calculated one from the Alexandria database", "space_group": "P-31c", "cell": {"a": 5.252, "c": 9.719}, "sites": [["Cd", "2b", 0, 0, 0], ["Al", "2c", "1/3", "2/3", 0.25], ["Np", "2d", "2/3", "1/3", 0.25], ["O", "12i", 0.0147, 0.3698, 0.1421]]}}, "notes_on_the_results": {"notes": ["Through its 6 O, Cd shares corners with 6 Al and 6 Np. Through its 6 O, Al shares edges with 3 Np, and corners with 6 Cd. Through its 6 O, Np shares edges with 3 Al, and corners with 6 Cd.", "No moments survive from a start with parallel spins.", "The band gap is indirect, from M to Γ. The least direct gap lies at M."]}, "run_times": {"relaxation_and_ground_state": ["The learned potential PET-OMat, first guess at the structure, which DFT may not use (18 atoms): 11 s on 4 vCPUs (AMD EPYC).", "r²SCAN single point, 4 runs (18 atoms): from 10 s (32 k-points) to 50 s (48 k-points, spin-polarised) on 4 vCPUs (Intel Xeon), summing to 1.9 min.", "r²SCAN single point (18 atoms, 48 k-points, spin-polarised): 43 s on 16 vCPUs (Intel Xeon).", "r²SCAN relaxation (18 atoms, 48 k-points, 5 steps): 33 s on 4 vCPUs (Intel Xeon).", "r²SCAN relaxation (18 atoms, 108 k-points, 2 steps): 12 s on 16 vCPUs (Intel Xeon).", "r²SCAN single point with band energies (18 atoms, 48 k-points, bands at 52 k-points): 8 s on 16 vCPUs (Intel Xeon).", "r²SCAN single point with band energies (18 atoms, 48 k-points, bands at 9 k-points): 16 s on 4 vCPUs (Intel Xeon).", "r²SCAN+SOC single point with band energies, 2 runs (18 atoms, 32 k-points): 20 s (bands at 10 k-points) and 2.7 min (with a search for the band edges over many further k-points) on 16 vCPUs (Intel Xeon).", "Together these used 77 vCPU-minutes."]}}